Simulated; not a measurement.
{"formula": "LaPdSb", "space_group": "P6_3/mmc", "property": "electric field gradients and quadrupole couplings", "method": {"name": "r²SCAN+rVV10", "program": "our DFT code", "known_error": "In our tests on 74 crystals, 83 quadrupole couplings of various elements lay typically 10% from the measured ones, and within 25% four times in five, though small ones can be far off."}, "notes": ["The gradients are for atoms at rest. Vzz is the tensor's principal value of largest size. A coupling is the size of eQVzz/h, for the isotope's tabulated quadrupole moment Q (Stone, IAEA, INDC(NDS)-0833, 2021). A site's number counts its element's sites in the structure's order.", "Spin–orbit coupling is left out, which can move the gradients at and beside Sb. In our tests it moved some heavy elements' by next to nothing, and Bi's in Bi₂Se₃ by over half.", "The gradient at Pd is what is left of large parts that cancel. In our repeats of gradients over 0.3 × 10²¹ V/m² that passed our other checks, our DFT code's and VASP's sizes differed by over a quarter at 3 of 36 sites of Pd and 12 of 55 of Pt.", "The remaining notes are on the crystal's structure and ground state.", "A crystal with this formula and space group has been made, but this one began from another, predicted structure, and needn't have the same arrangement of atoms."], "caution": "Some of these results are doubtful; see the notes after them.", "structure": {"cell": {"a": 4.602, "c": 16.491}, "sites": [["La", "2a", 0, 0, 0], ["La", "2b", 0, 0, 0.25], ["Pd", "4f", "1/3", "2/3", 0.1316], ["Sb", "4f", "1/3", "2/3", 0.6208]], "relaxed_in": "r²SCAN+rVV10", "starting_structure": "a calculated one from the Alexandria database"}, "values": {"sites": {"La1": {"Vzz_1e21_V_per_m2": 0.83, "asymmetry": 0.0, "isotope": "139La", "quadrupole_coupling_size_MHz": 4.11, "highest_NQR_line_MHz": 0.881}, "La2": {"Vzz_1e21_V_per_m2": -2.98, "asymmetry": 0.0, "isotope": "139La", "quadrupole_coupling_size_MHz": 14.9, "highest_NQR_line_MHz": 3.18}, "Pd": {"Vzz_1e21_V_per_m2": 14.9, "asymmetry": 0.0, "isotope": "105Pd", "quadrupole_coupling_size_MHz": 238, "highest_NQR_line_MHz": 71.5}, "Sb": {"Vzz_1e21_V_per_m2": -9.71, "asymmetry": 0.0, "Vzz_axis": "along c", "isotope": "121Sb", "quadrupole_coupling_size_MHz": 128, "highest_NQR_line_MHz": 38.3}}}, "ground_state": {"method": "r²SCAN+rVV10", "program": "our DFT code", "energy_above_hull_meV_per_atom": 6, "magnetic_order": "none"}, "notes_on_the_results": {"notes": ["By Löwdin's projections, Sb's p orbital along the axis of Vzz holds 1.35 electrons, and the two across it 1.24 each on average. These counts move charge from anions to cations, so they compare only between sites with like neighbours, and to about 0.03 electron. In our tests an imbalance of under 0.2 electron followed the gradient poorly.", "At La1, La2 and Pd, a coarser mesh of k-points may change the gradient by up to a quarter, or by 0.04 × 10²¹ V/m² where it is small.", "The remaining notes are on the crystal's structure and ground state.", "The crystal lies 6 meV per atom above another structure of this formula, one from the Materials Project in space group P6_3/mmc too but with its atoms arranged differently."]}, "run_times": {"this_property": ["Our DFT code, r²SCAN+rVV10 single point with electric field gradients (12 atoms, 784 k-points): 11 s on 16 vCPUs (AMD EPYC).", "Our DFT code, r²SCAN+rVV10 single point with electric field gradients (12 atoms, 363 k-points): 55 s on 4 vCPUs (Intel Xeon).", "Our DFT code, r²SCAN+rVV10 single point (12 atoms, 363 k-points): 72 s on 4 vCPUs (Intel Xeon).", "Together these used 11 vCPU-minutes."]}}